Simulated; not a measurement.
{"formula": "LaCo3Ni2", "space_group": "P6/mmm", "property": "orbital make-up of the electronic states", "method": {"name": "r²SCAN, with Löwdin's projections of the states", "program": "our DFT code", "known_error": "In our tests on 61 crystals, our DFT code and VASP agreed within 0.05 eV on a centre and 1 point on a share nine times in ten, but another choice of orbitals often changes a share by 10 to 60% of itself, and typically moves a centre by 0.1 eV, or by 0.3 for an early metal's d and 0.7 for a metal's p."}, "notes": ["Our DFT code projects the states on free atoms' orbitals, made orthogonal by Löwdin's method, and our own script averages over energy, so counts and shares are approximate.", "A shell's centre is the mean energy of the middle 80% of its filled states, over all its element's atoms, and its marks are the means around their 10% and 90% points. Its count includes its share of the bonds, so a formally empty shell has one too.", "Energies are from the Fermi level, and states are counted down to −12 eV, or −17 for La 5d. A shell may have gaps between its marks, so its centre is a mean and needn't be a level. Weight in a distant band can pull a mark far out, and the centre too.", "Densities of states are of both spins, and are converged to about 5%, except beside narrow peaks and in dips. Those at the Fermi level are averaged over about 0.1 eV, so beside a steep edge they take in its tail.", "The rest of the states lies in shells that aren't named, such as most elements' outer s, or in no orbital, as between the atoms. Most metals' empty p shells aren't projected on, so their neighbours' counts and shares take in part of that weight.", "The d shell of La is wide enough to take in part of the neighbours' states, so its weight in the filled states and at the Fermi level can be too high.", "The f shell of La is empty in the free atom, so its count is mixed in from other states, and its weight in the filled states and at the Fermi level depends much on the projection.", "The remaining notes are on the crystal's structure and ground state.", "r²SCAN puts the magnetic metals Cr, Fe and Co too low in energy beside many of their compounds, so one that has been made can seem unstable, most of all where that element is among its competing phases.", "r²SCAN can give a metal moments that are too large, or that the real one lacks, and can choose the wrong order."], "caution": "The crystal's structure or ground state is in some doubt; see the notes after the results.", "values": {"filled_shells": {"La 5d": {"electrons_per_atom": 2.6, "centre_eV": -2.79, "lower_mark_eV": -5.0, "upper_mark_eV": -0.7}, "La 4f": {"electrons_per_atom": 0.3, "centre_eV": -1.79, "lower_mark_eV": -3.6, "upper_mark_eV": -0.3}, "Co 3d": {"electrons_per_atom": 7.7, "centre_eV": -2.37, "lower_mark_eV": -4.0, "upper_mark_eV": -0.6}, "Ni 3d": {"electrons_per_atom": 8.8, "centre_eV": -1.79, "lower_mark_eV": -3.4, "upper_mark_eV": -0.6}}, "states_at_the_fermi_level_per_eV_per_atom": 0.9, "mean_states_per_eV_per_atom_in_ranges_from_the_fermi_level": {"−1.5 to 0 eV": 1.77, "−0.3 to 0 eV": 1.18, "0 to 0.3 eV": 0.83, "0 to 1.5 eV": 0.83}, "shares_at_the_fermi_level_percent": {"Co 3d": 57, "Ni 3d": 23, "La 5d": 7, "La 4f": 1, "the rest": 12}, "states_at_the_fermi_level_per_eV_per_atom_of_its_element": {"La 5d": 0.35, "La 4f": 0.075, "Co 3d": 1.03, "Ni 3d": 0.62}}, "structure": {"cell": {"a": 4.908, "c": 4.111}, "sites": [["La", "1a", 0, 0, 0], ["Co", "3g", 0.5, 0, 0.5], ["Ni", "2c", "1/3", "2/3", 0]], "relaxed_in": "r²SCAN", "starting_structure": "a calculated one from the Alexandria database"}, "ground_state": {"method": "r²SCAN", "program": "our DFT code", "energy_above_hull_meV_per_atom": 101, "magnetic_order": "ferromagnetic", "kind_of_order_is_decided_in_this_method": false}, "notes_on_the_results": {"notes": ["Within 1.5 eV of the Fermi level the density of states, per eV and atom and averaged over about 0.1 eV, is highest (2.80) at −1.25 eV. Within 1.5 eV of the Fermi level it is lowest (0.64) at +0.75 eV.", "The remaining notes are on the crystal's structure and ground state.", "The magnetic order is undecided, since the lowest states are too close to rank with confidence."]}, "run_times": {"this_property": ["Our DFT code, r²SCAN single point with density of states (6 atoms, 576 k-points, 16×16×16 k-mesh for the density of states, spin-polarised): 80 s on 16 vCPUs (Intel Xeon)."]}}